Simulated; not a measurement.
{"formula": "Ti3Cu4Sn4", "space_group": "Immm", "property": "Mössbauer parameters", "of": {"nucleus": "119Sn"}, "method": {"name": "r²SCAN", "program": "dft", "known_error": "In our tests its isomer shifts missed 27 measured ones by 0.12 mm/s on average, and its splittings were typically a quarter off, and too large for tin(II)."}, "notes": ["The parameters are for atoms at rest. Velocities are for the γ ray of 23.87 keV. The splitting has the sign of eQVzz, for the excited level's tabulated quadrupole moment Q of −132 mb (Stone, IAEA, INDC(NDS)-0833, 2021). A site's number counts its element's sites in the structure's order.", "The hyperfine field rests on the calculated magnetic order, leaves out its orbital and dipolar parts, and isn't given as a value. At Sb in Pd₂MnSb it was 15% too large (Phys. Rev. C 13, OSTI 7362589).", "The isomer shift is against CaSnO₃ or SnO₂, from the density at the nucleus by a straight line that is fitted to the measured shifts of 27 sites. How well it ranks similar crystals hasn't been tested.", "Spin–orbit coupling is left out, which can move the gradients at and beside Sn. In our tests it moved some heavy elements' by next to nothing, and Bi's in Bi₂Se₃ by over half.", "The gradients are those of the magnetic state, whose order, uneven filling of the orbitals or slight distortion can give a site a gradient or an asymmetry that the structure's symmetry forbids.", "The remaining notes are on the crystal's structure and ground state.", "r²SCAN can give a metal moments that are too large, or that the real one lacks, and can choose the wrong order."], "values": {"sites": {"Sn1": {"isomer_shift_mm_per_s": 1.68, "quadrupole_splitting_mm_per_s": -0.82, "Vzz_1e21_V_per_m2": 9.8, "asymmetry": 0.29, "Vzz_axis": "along b", "contact_hyperfine_field_T": null}, "Sn2": {"isomer_shift_mm_per_s": 1.54, "quadrupole_splitting_mm_per_s": -0.67, "Vzz_1e21_V_per_m2": 7.97, "asymmetry": 0.22, "Vzz_axis": "along b", "contact_hyperfine_field_T": null}}, "mean_isomer_shift_mm_per_s": 1.61}, "structure": {"cell": {"a": 4.14, "b": 6.922, "c": 13.483}, "sites": [["Ti", "2a", 0, 0, 0], ["Ti", "4j", 0.5, 0, 0.3802], ["Cu", "8l", 0, 0.3024, 0.3204], ["Sn", "4h", 0, 0.2097, 0.5], ["Sn", "4i", 0, 0, 0.2137]], "relaxed_in": "r²SCAN", "starting_structure": "a guess, made by putting other elements into a structure that a learned potential had relaxed, and scaling its cell"}, "ground_state": {"method": "r²SCAN", "program": "dft", "energy_above_hull_meV_per_atom": 135, "magnetic_order": "ferromagnetic"}, "notes_on_the_results": {"notes": ["At Sn1 the calculation gives a contact hyperfine field of −22.7 T, counted as positive along the crystal's net spin moment.", "At Sn2 the calculation gives a contact hyperfine field of −12.7 T, counted as positive along the crystal's net spin moment.", "By Löwdin's projections, Sn1's valence shell holds 1.44 s and 3.31 p electrons, of which the p orbital along the axis of Vzz holds 0.98 electrons, and the two across it 1.16 each on average; Sn2's valence shell holds 1.46 s and 3.52 p electrons, of which the p orbital along the axis of Vzz holds 1.12 electrons, and the two across it 1.20 each on average. These counts move charge from anions to cations, so they compare only between sites with like neighbours, and to about 0.03 electron. In our tests an imbalance of under 0.2 electron followed the gradient poorly. In a few test crystals an s electron was worth about +3.6 mm/s of shift, and a p electron −0.4."]}, "run_times": {"this_property": ["r²SCAN single point with electric field gradients, 2 runs (11 atoms, spin-polarised): 33 s (480 k-points) and 76 s (1,024 k-points) on 16 vCPUs.", "r²SCAN single point (11 atoms, 480 k-points, spin-polarised): 38 s on 16 vCPUs (AMD EPYC).", "Together these used 39 vCPU-minutes."]}}